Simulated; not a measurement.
{"material": "AlN with Zn on 8.33% of the cation sites and Zr on 8.33% of the cation sites, as a (0001) film at 0% biaxial strain", "series": ["AlN with 4 X on cation sites and 4 Zr on cation sites, in a cell of 48 formula units, as a film at 0% strain: the element X changes", "AlN with 4 Zn on cation sites and 4 X on cation sites, in a cell of 48 formula units, as a film at 0% strain: the element X changes", "AlN with n Zn on cation sites and n Zr on cation sites, in a cell of 48 formula units, as a film at 0% strain: the number n changes", "AlN with 4 Zn on cation sites and 4 Zr on cation sites, in a cell of 48 formula units, as a film: the strain changes"], "method": "Plane-wave PAW DFT in our DFT code, with static nuclei, in a neutral periodic cell of 48 formula units, Al40Zn4Zr4N48. Structures were searched with the learned potential PET-MAD, which also proposed the steps, and relaxed on r²SCAN+rVV10's forces at the k-point (¼, ¼, ¼). Values in r²SCAN, PBEsol and LDA are each relaxed again in that functional, on its own lattice, and HSE06's are single points on the r²SCAN+rVV10 structures. Energies, gaps and charges are taken on four k-points that include Γ, after a search for lower electronic states, which also tries spin in the main method, and in the others if the gap is narrow. A gap is between the last filled and the first empty level there, a defect's included. The smooth cutoff is centred at 570 eV, or 510 eV in HSE06. The film is a bulk cell with no surfaces, whose plane is held at this strain from the same composition's stress-free wurtzite phase (positive is tensile). Its height is free. The cations are in one fixed quasi-random arrangement. Coordinations are Hoppe's effective ones, with their weighted bond lengths. The dopants' and vacancies' sites aren't searched again in the reversed state, so it can differ in energy. Uniform reversal is a climbing elastic band on which the columns of atoms along c are held in step. The atoms are otherwise free. A barrier is its top over the starting state. That top wasn't tested for a second unstable direction, so a lower way may lie beside it. The polarisation is half the charge that a reversal moves along c, by Berry phases. Those phases, and the images' and the reversed state's energies, are at (¼, ¼, ¼). The steepest slope is the field along c at which the band's own path would run downhill throughout. Nothing is relaxed in a field, so it only estimates the intrinsic coercive field. Real films switch by nuclei and moving walls, at lower fields. The free path holds no atoms, and its barrier depends on the cell's size. It was searched with PET-MAD, on which its way between the saddles rests. The other methods have only the saddle that is highest in the main one.", "known_errors": ["The checks against measurements give mean differences, for r²SCAN+rVV10 unless another method is named. Our marks were set beforehand. A value's is in brackets, and changes between compositions or stresses have to be within 50% of their size, with 80% going the right way.", "The polarisation, against the remanent one of AlScN, AlBN, AlYN, AlGdN, GaScN and ZnMgO films: 7% off on 15 values (mark 10%); the changes are 37% off; 6 of 6 go the right way. This met our marks.", "The steepest slope of a uniform reversal's energy against its polarisation, in stress-free cells, against alloy films' coercive fields: 4.0 times as large on 9 values (mark 50%). This missed our marks. In clamped AlScN it's 6 times. Films switch by nuclei and moving walls.", "That slope's relative changes, against those of coercive fields: the changes are 39% off; 12 of 14 go the right way. This met our marks.", "Barriers have no measured values. Other dopants weren't checked, nor the effects of vacancies.", "VASP's r²SCAN+rVV10 differs by 1% on 6 barriers (of 228 meV per formula unit on average).", "In undoped crystals, on 24 barriers (of 409 meV per formula unit on average), the differences from the RPA are 3% for r²SCAN+rVV10, 4% for r²SCAN, 8% for PBEsol, 4% for LDA and 2% for HSE06.", "The free path is searched twice, the second time harder, and the lower sound one is kept. ", "Our DFT code warns that the Berry phases' mesh is coarse, but 2×2×4 k-points changed 7 polarisations by 0.2% at most.", "Another quasi-random arrangement of the dopants changed 12 uniform barriers by 4% on average, and 19 meV per formula unit at most."], "starting_state": {"r²SCAN+rVV10": {"a_A": 3.165, "c_A": 5.012, "c_over_a": 1.584, "mean_u": 0.3852, "least_and_most_buckling_of_a_column_A": [0.34, 0.65], "volume_per_cation_site_A3": 21.74, "by_element": {"Al": {"coordination": 4.0, "bond_A": 1.895, "bader_charge_e": 2.5}, "Zn": {"coordination": 3.9, "bond_A": 2.036, "bader_charge_e": 1.09}, "Zr": {"coordination": 4.0, "bond_A": 2.056, "bader_charge_e": 2.29}, "N": {"coordination": 3.9, "bond_A": 1.913, "bader_charge_e": -2.36}}, "mean_stress_in_the_plane_GPa": 0.0}, "gap_eV": {"r²SCAN+rVV10": 2.7, "HSE06": 3.53}}, "uniform_reversal": {"by the layered hexagonal structure": {"motion": "Each buckled layer flattens, and buckles the other way.", "barrier_meV_per_formula_unit": {"r²SCAN+rVV10": 358.0, "r²SCAN": 362.3, "PBEsol": 321.6, "LDA": 329.1, "HSE06": 353.6}, "polarisation_uC_per_cm2": {"r²SCAN+rVV10": 125.2, "r²SCAN": 125.0, "PBEsol": 124.0, "LDA": 125.8}, "steepest_slope_as_a_field_there_and_back_MV_per_cm": {"r²SCAN+rVV10": [30.8, 31.0], "r²SCAN": [30.9, 31.0], "PBEsol": [27.9, 28.1], "LDA": [29.1, 29.4]}, "reversed_state's_energy_meV_per_formula_unit": {"r²SCAN+rVV10": 1.0, "r²SCAN": 1.2, "PBEsol": 0.6, "LDA": 0.2}, "r²SCAN+rVV10": {"anions'_mean_travel_against_the_cations_A": 1.144, "effective_charge_of_an_anion_over_that_travel_e": -2.97, "images": {"charge_switched_uC_per_cm2": [0.0, 8.3, 21.3, 40.7, 67.0, 96.0, 125.6, 154.0, 182.6, 209.0, 228.9, 242.0, 250.3], "energy_meV_per_formula_unit": [0.0, 18.8, 70.5, 150.7, 250.6, 329.3, 358.0, 331.2, 254.8, 154.4, 71.8, 19.8, 1.0], "largest_force_left_eV_per_A": 0.04}}, "top": {"r²SCAN+rVV10": {"a_A": 3.165, "c_A": 4.544, "c_over_a": 1.436, "mean_u": 0.4996, "least_and_most_buckling_of_a_column_A": [0.0, 0.04], "volume_per_cation_site_A3": 19.71, "by_element": {"Al": {"coordination": 3.5, "bond_A": 1.832, "bader_charge_e": 2.52}, "Zn": {"coordination": 3.4, "bond_A": 1.94, "bader_charge_e": 1.12}, "Zr": {"coordination": 4.1, "bond_A": 2.018, "bader_charge_e": 2.29}, "N": {"coordination": 3.5, "bond_A": 1.849, "bader_charge_e": -2.38}}, "mean_stress_in_the_plane_GPa": -27.8}, "gap_eV": {"r²SCAN+rVV10": 2.18, "HSE06": 2.92}}}}, "lowest_free_path_found": {"search": "PET-MAD relaxed 10 paths, towards 1 reversed state. The one that was kept, by its r²SCAN+rVV10 top, began as the route by the layered hexagonal structure, taken by single columns. It has 21 high summits in PET-MAD, of which r²SCAN+rVV10 refined 2.", "barrier_meV_per_formula_unit": {"r²SCAN+rVV10": 87.2, "r²SCAN": 83.5, "PBEsol": 85.7, "LDA": 88.8, "HSE06": 84.2}, "r²SCAN+rVV10": {"barrier_eV_per_cell": 4.19, "barrier_over_the_lowest_uniform_one": 0.24, "columns_at_the_top": {"under a fifth of the way": 7, "on their way": 1, "over four fifths of the way": 16}}, "top": {"r²SCAN+rVV10": {"a_A": 3.165, "c_A": 5.082, "c_over_a": 1.606, "mean_u": 0.5403, "least_and_most_buckling_of_a_column_A": [-0.67, 0.67], "volume_per_cation_site_A3": 22.04, "by_element": {"Al": {"coordination": 3.9, "bond_A": 1.885, "bader_charge_e": 2.5}, "Zn": {"coordination": 3.8, "bond_A": 2.026, "bader_charge_e": 1.09}, "Zr": {"coordination": 4.0, "bond_A": 2.054, "bader_charge_e": 2.3}, "N": {"coordination": 3.8, "bond_A": 1.904, "bader_charge_e": -2.37}}, "mean_stress_in_the_plane_GPa": -1.6}, "gap_eV": {"r²SCAN+rVV10": 2.48, "HSE06": 3.25}}}, "changes": {"from": "AlN with Zn on 8.33% of the cation sites and Zr on 8.33% of the cation sites, stress-free", "the barrier to uniform reversal by the layered hexagonal structure, in meV per formula unit": {"r²SCAN+rVV10": 168.1, "r²SCAN": 162.8, "PBEsol": 166.2, "LDA": 174.1, "HSE06": 168.2, "methods_agree_on_the_sign": "yes"}, "the barrier on the lowest free path found, in meV per formula unit": {"r²SCAN+rVV10": 1.8, "r²SCAN": 0.7, "PBEsol": 3.7, "LDA": 4.2, "HSE06": 1.8, "methods_agree_on_the_sign": "too close to tell"}, "the polarisation that reverses by the layered hexagonal structure, in μC/cm²": {"r²SCAN+rVV10": 0.2, "r²SCAN": 0.1, "PBEsol": 0.2, "LDA": 0.2, "methods_agree_on_the_sign": "too close to tell"}}, "r²SCAN+rVV10_structure_at_the_top_by_the_layered_hexagonal_structure": {"cell_A": [[9.494, 0.0, 0.0], [0.0, 10.963, 0.0], [0.0, 0.0, 9.089]], "fractional_positions": {"Al": "0.0033 0.9993 0.9694; 0.1666 0.2449 0.9696; 0.0006 0.1625 0.2190; 0.1670 0.4110 0.2050; 0.9945 0.9994 0.4732; 0.1601 0.2461 0.4724; 0.0002 0.1641 0.7233; 0.1626 0.4096 0.7380; 0.0020 0.5030 0.9573; 0.1665 0.7563 0.9465; 0.0037 0.6734 0.2182; 0.1665 0.9258 0.2320; 0.9992 0.5024 0.4873; 0.1629 0.7553 0.4942; 0.9998 0.6675 0.7243; 0.1666 0.9245 0.7111; 0.3306 0.0024 0.9693; 0.4979 0.2468 0.9602; 0.3317 0.1689 0.2280; 0.4989 0.4023 0.2112; 0.5074 0.2431 0.4799; 0.3311 0.1654 0.7129; 0.3355 0.4964 0.9617; 0.4967 0.7532 0.9431; 0.4970 0.9314 0.2223; 0.5001 0.7568 0.4991; 0.4997 0.9255 0.7209; 0.8347 0.2482 0.9560; 0.6648 0.1598 0.2083; 0.6707 0.9991 0.4733; 0.8318 0.2459 0.4871; 0.6678 0.1611 0.7324; 0.8369 0.4148 0.7229; 0.6648 0.4986 0.9478; 0.8360 0.7505 0.9557; 0.8355 0.9221 0.2099; 0.6699 0.4988 0.4961; 0.8359 0.7531 0.4881; 0.6690 0.6696 0.7223; 0.8332 0.9198 0.7325", "Zn": "0.3344 0.0039 0.4715; 0.5039 0.4084 0.7299; 0.3312 0.6670 0.7234; 0.6645 0.9972 0.9705", "Zr": "0.3254 0.6686 0.2160; 0.3360 0.4917 0.4904; 0.8384 0.4131 0.2223; 0.6655 0.6733 0.2218", "N": "0.0001 0.0018 0.2202; 0.1613 0.2485 0.2188; 0.9963 0.1647 0.4748; 0.1506 0.4094 0.4721; 0.9980 0.0012 0.7225; 0.1638 0.2473 0.7231; 0.9990 0.1661 0.9677; 0.1651 0.4143 0.9694; 0.0175 0.5111 0.2185; 0.1543 0.7642 0.2218; 0.9996 0.6660 0.4804; 0.1583 0.9177 0.4746; 0.0011 0.4997 0.7264; 0.1588 0.7575 0.7193; 0.0024 0.6674 0.9621; 0.1660 0.9178 0.9688; 0.3295 0.0060 0.2069; 0.5016 0.2404 0.2191; 0.3318 0.1805 0.4707; 0.5188 0.4076 0.4570; 0.3313 0.0024 0.7341; 0.5011 0.2376 0.7212; 0.3319 0.1697 0.9707; 0.5019 0.4150 0.9817; 0.3339 0.4832 0.2184; 0.4950 0.7695 0.2214; 0.3326 0.6764 0.4639; 0.5061 0.9168 0.4763; 0.3261 0.4922 0.7247; 0.5072 0.7550 0.7209; 0.3314 0.6647 0.9752; 0.4909 0.9136 0.9667; 0.6692 0.9981 0.2352; 0.8330 0.2358 0.2194; 0.6715 0.1648 0.4738; 0.8359 0.4158 0.4763; 0.6703 0.9989 0.7085; 0.8342 0.2503 0.7240; 0.6683 0.1734 0.9670; 0.8354 0.4177 0.9692; 0.6549 0.4936 0.2206; 0.8462 0.7576 0.2203; 0.6667 0.6661 0.4766; 0.8349 0.9139 0.4725; 0.6763 0.5041 0.7236; 0.8340 0.7510 0.7238; 0.6655 0.6667 0.9672; 0.8418 0.9128 0.9699"}}, "run_times": ["one route's r²SCAN+rVV10 relaxations and elastic bands in our DFT code, with starts and steps from PET-MAD (96 atoms): 607 s on 8 vCPUs (AMD EPYC 9755).", "a search for paths with PET-MAD, and its r²SCAN+rVV10 saddles in our DFT code, 2 runs (96 atoms): 3,027 to 7,549 s each on 16 vCPUs (AMD EPYC 9755).", "r²SCAN+rVV10 single points in our DFT code, with a search for lower electronic states and Bader charges (96 atoms): 418 s on 8 vCPUs (AMD EPYC 9755).", "the phases, bands and saddle relaxed again in r²SCAN, in our DFT code, with steps from PET-MAD (96 atoms): 458 s on 8 vCPUs (AMD EPYC 9755).", "r²SCAN single points in our DFT code, with a search for lower electronic states (96 atoms): 224 s on 8 vCPUs (AMD EPYC 9755).", "the phases, bands and saddle relaxed again in PBEsol, in our DFT code, with steps from PET-MAD (96 atoms): 371 s on 8 vCPUs (AMD EPYC 9755).", "PBEsol single points in our DFT code, with a search for lower electronic states (96 atoms): 40 s on 8 vCPUs (AMD EPYC 9755).", "the phases, bands and saddle relaxed again in LDA, in our DFT code, with steps from PET-MAD (96 atoms): 455 s on 8 vCPUs (AMD EPYC 9755).", "LDA single points in our DFT code, with a search for lower electronic states (96 atoms): 35 s on 8 vCPUs (AMD EPYC 9755).", "HSE06 single points in our DFT code, with a search for lower electronic states (96 atoms): 25 s on one H100.", "r²SCAN+rVV10 single points in our DFT code, with a search for lower electronic states and Berry phases (96 atoms): 353 s on 8 vCPUs (AMD EPYC 9755).", "r²SCAN single points in our DFT code, with a search for lower electronic states and Berry phases (96 atoms): 319 s on 8 vCPUs (AMD EPYC 9755).", "PBEsol single points in our DFT code, with a search for lower electronic states and Berry phases (96 atoms): 115 s on 8 vCPUs (AMD EPYC 9755).", "LDA single points in our DFT code, with a search for lower electronic states and Berry phases (96 atoms): 73 s on 8 vCPUs (AMD EPYC 9755)."]}